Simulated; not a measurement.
{"formula": "Sc2Pt3", "space_group": "Fdd2", "property": "plasma frequency and Fermi velocity", "method": {"name": "r²SCAN", "program": "The DFT code and BoltzTraP2 26.3.1", "known_error": "In our tests on 28 metals, its plasma frequencies missed the measured ones by 13% in the median and were mostly too high, most of all in the magnets Fe and FeSn, at 1.7 and 2.6 times the measured."}, "notes": ["BoltzTraP2 interpolated the bands from 593 irreducible k-points. The sums over the Fermi surface are at 300 K, without spin–orbit coupling. The plasma frequency is Drude's, unscreened. All electrons are taken to have one mean free path λ, which isn't calculated. Correlations that make electrons heavier are left out."], "structure": {"cell": {"a": 9.57, "b": 13.563, "c": 5.363}, "sites": [["Sc", "16b", 0.0569, 0.1968, 0], ["Pt", "8a", 0, 0, 0.0911], ["Pt", "16b", 0.0462, 0.1155, 0.5119]], "relaxed_in": "r²SCAN", "starting_structure": "a calculated one from the Alexandria database"}, "values": {"plasma_frequency_eV": 2.54, "rms_fermi_velocity_1e5_m_per_s": 3.34, "resistivity_times_mean_free_path_1e-16_ohm_m2": 27.1, "lowest_plasma_frequency_eV": 2.42, "highest_plasma_frequency_eV": 2.75, "resistivity_times_mean_free_path_along_best_axis_1e-16_ohm_m2": 23.1, "resistivity_times_mean_free_path_along_worst_axis_1e-16_ohm_m2": 30.0}, "ground_state": {"method": "r²SCAN", "program": "dft", "energy_above_hull_meV_per_atom": 70, "magnetic_order": "none"}, "notes_on_the_results": {"notes": ["The plasma frequency is 2.75 eV along b, 2.43 along a and 2.42 along c, with a root mean square of 2.54. On their own k-mesh, these sums have 0.38 states per eV and atom at the Fermi level.", "The resistivity times λ is 23.1 × 10⁻¹⁶ Ω m² along b, 29.3 along a and 30.0 along c, with a harmonic mean of 27.1."]}, "run_times": {"this_property": ["r²SCAN single point with band energies, 5 runs (10 atoms, 240 k-points): from 20 s (bands at 90 k-points) to 67 s (bands at 320 k-points) on 16 vCPUs, summing to 2.6 min.", "BoltzTraP2, band interpolation and Boltzmann transport, 3 runs (10 atoms, 5 bands): from 3 s (90 irreducible k-points) to 4 s (593 irreducible k-points) on 4 vCPUs (Intel Xeon), summing to 10 s.", "Together these used 42 vCPU-minutes."]}}